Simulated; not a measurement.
{"title": "SiF₂ leaving (*Ge)₂(*SiF)SiF, with its neighbour's F, on Si(100)-(2×1), with one F on each dimer atom", "sort": "elimination of a divalent product", "process": "chemical etching, by neutral molecules or atoms in a vacuum, with no ions, light or solvent", "equation": "(*Ge)₂(*SiF)SiF → the surface without it + SiF₂(g)", "notation": "A star marks an atom that is bound to the rest of the solid, a dot a dangling bond, and (g) one molecule or atom in the gas.", "surface": "Si(100)-(2×1), with one F on each dimer atom. Ge took the place of two of the Si atoms that bind the reacting atom to the solid.", "series": [{"series": "A surface atom takes its neighbour's end group and leaves with two (the surface: Si(100)-(2×1), with one F on each dimer atom; the site: 1; the atom's end groups: F; the atom's bonds to the solid: 3; the group that moves: F)", "what_changes": "the atom's replaced neighbours", "here": "2 Ge"}, {"series": "A surface atom takes its neighbour's end group and leaves with two (the surface: Si(100)-(2×1), with one X on each dimer atom; the site: 1; the atom's end groups: X; the atom's bonds to the solid: 3; the atom's replaced neighbours: 2 Ge; the group that moves: X)", "what_changes": "the halogen X", "here": "F"}], "method": {"slab": "The slab was cut from the bulk crystal, with 7 atomic layers and an H-capped back. The lowest 2 layers and their H are held. For this record DFT relaxed all but the 32 held atoms of the slab's 80 (Ge₂Si₅₄H₁₆F₈), in a periodic cell of 10.87 by 10.87 Å at 90° (1.18 nm²) that is 25 Å high.", "dft": "Plane-wave PAW DFT, with a cutoff of 570 eV (around which the plane waves fade out), a 2×2 mesh of k-points shifted from Γ by 0.5 and 0.5 of a step, Gaussian smearing of 0.01 eV and a dipole correction. Each gas is one molecule in a box, at the same cutoff. Structures were converged on r²SCAN+rVV10's own forces, to 0.03 eV/Å unless a doubt says otherwise, by our optimiser, in which a learned potential only chooses the next point. Each energy is then a single point with a search for lower electronic states, magnetic ones included. The values in HSE06-D3(BJ), rev-vdW-DF2 and RPBE are such single points on r²SCAN+rVV10's structures, and not those methods' own minima or saddles. RPBE has no dispersion term, so can put a state that dispersion binds, as it does a large adsorbed molecule, far too high.", "search": "Paths were searched with the potential PET-MAD (PET-MAD-S 1.6, learned from r²SCAN without spin), with D3(BJ) added. From 3 choices of reacting atoms it relaxed 99 poses with the bonds half made, tried to climb from 10 of them to saddles, and drove the bonds from 10 other starts, and found 10 paths, repeats included. The choices were of these sorts: directly; with the two other neighbours drawn together; with the giver drawn towards the vacancy. 4 of the lowest paths were then tried in DFT. The record gives the lowest, preferring those without side reactions. Each saddle has a negative curvature in DFT, and was followed down on both sides. A lower path, or another reaction altogether, may exist. Beside those counts, a second search from 27 new starts, with another learned potential, offered DFT no further path. The lowest product was also sought by a second search, from new starts.", "zero_point_terms": "They are harmonic, from the vibrations of 14 atoms at and around the reacting bonds, with all the others held."}, "known_errors": ["Against seven measured activation energies of eliminations from silanes, halodisilanes and germanes in the gas, r²SCAN+rVV10 with zero-point terms was off by 0.18 eV on average (8%), and missed our mark on the changes between like reactions (0.28 eV off, or about 100% of their mean size). On those molecules ωB97M-V (7%) and CCSD(T) (5%) met our marks. Taking SiF₂, SiCl₂, GeCl₂ or GeBr₂ out of a whole dimer on a perfect (100) terrace needed about twice the energy that their measured desorption temperatures imply (2.1 eV or 93% more, for an assumed prefactor of 10¹⁴ per second), which missed our mark, so a real face probably loses them by another route.", "In a random 44 steps with a whole barrier, a harder search from another seed moved that by a mean 0.04 eV (3%), and lowered no highest saddle by over 0.05 eV, but in two it found only a barrier 0.3 or 0.5 eV (5 or 48%) higher. Of eight with a partial or stray path, it lowered one by 1.05 eV (75% of those barriers' mean). Of 11 with no barrier, it gave a saddle in one. ", "Energies are electronic ones, extrapolated to no smearing, with no zero-point, thermal or entropy terms and no spin–orbit coupling. They hold for this slab and coverage, and the slab's size wasn't varied for this case."], "doubts": ["This takes an atom from a perfect terrace, and leaves its neighbour stranded beside the vacancy. On a real face that neighbour can move away, and atoms at steps and defects can leave first, which weren't calculated."], "reacting_bonds": {"mechanism_searched": "The reacting Si atom takes F from a neighbour to which it's bonded, and parts from all three of its neighbours.", "site_and_mechanism": "directly", "bonds_to_form": ["Si49–F76"], "bonds_to_break": ["Si52–F76", "Si49–Ge41", "Si49–Ge48", "Si49–Si52"]}, "outcome": "Two saddles were found on the path. After that the new bonds are made, but what leaves had to be dragged off, and fell back when it was let go, so the path's end is no minimum. The path's end lies 0.47 eV above saddle 2, so the whole step needs more than its barrier. The step's largest rise is from the surface before the step to the products apart.", "values": [{"quantity": "barrier, for a part of the step", "definition": "The energy of saddle 2 less that of the surface before the step. It's the path's largest rise from a minimum to a later saddle.", "eV": {"r²SCAN+rVV10": 3.9, "HSE06-D3(BJ)": 4.0, "rev-vdW-DF2": 3.49, "RPBE": 3.68}, "agreement": "The slab's 3 methods with dispersion span 0.51 eV, or 13% of r²SCAN+rVV10's value.", "zero_point_term_to_add_eV": {"r²SCAN+rVV10": -0.08}}, {"quantity": "largest rise", "definition": "Each method's own largest rise from one state to a later one, between the reactants and the products, among the states that it calculated. In r²SCAN+rVV10 it's from the surface before the step to the products apart.", "eV": {"r²SCAN+rVV10": 4.57, "HSE06-D3(BJ)": 4.61, "rev-vdW-DF2": 3.7, "RPBE": 3.68}, "agreement": "The slab's 3 methods with dispersion span 0.91 eV, or 20% of r²SCAN+rVV10's value.", "zero_point_term_to_add_eV": {"r²SCAN+rVV10": -0.13}}, {"quantity": "reaction energy", "definition": "The energy of the products apart less that of the surface before the step. It's negative where the step releases energy. The surface after is the lowest of 2 relaxed forms.", "eV": {"r²SCAN+rVV10": 4.57, "HSE06-D3(BJ)": 4.61, "rev-vdW-DF2": 3.7, "RPBE": 3.26}, "agreement": "The slab's 3 methods with dispersion agree on the sign, and span 0.91 eV, or 20% of r²SCAN+rVV10's value. RPBE, without dispersion, has the same sign as r²SCAN+rVV10.", "zero_point_term_to_add_eV": {"r²SCAN+rVV10": -0.13}}], "notes": ["Where two minima follow each other on the path, the saddle between them wasn't located. They can differ in conformation or in bonding.", "A separate search over sites and conformers found no product of this equation alone that lies more than 0.05 eV below this path's.", "No rate is given, since the barrier or the vibrations that were calculated don't support one."], "states": {"about": "All of these are r²SCAN+rVV10's, unless a key names another method. An atom's number is its place in the cell, and a bonded neighbour is any atom within about 1.3 times the sum of the covalent radii, which at a saddle can be a mere contact. Energies count from the surface before the step, with any arriving gas far away. An imaginary wavenumber is from DFT's curvature along a direction that the optimiser's model gave, so its size is a lower limit. Bader's charges are left out where their basins were doubtful, and on a slab with covalent bonds between like atoms, where their signs can mislead. Löwdin's are on another scale, and are too positive by the electrons that their orbitals miss, as their mean shows. Atoms' moments are Hirshfeld's. A slab's gap and edges are those of the whole thin slab at its k-points, surface states and underside included, so they aren't the material's own. Those points omit Γ, so they can overstate even the slab's gap, and serve only to compare states. Where a molecule has no bound empty level, its LUMO is a state of its box. The dipole is the whole cell's, and is positive where its positive end is on top.", "in_order": [{"state": "the surface before the step", "is": "a minimum", "energy_eV": 0.0, "lengths_Å": {"Si49–F76": 3.33, "Si52–F76": 1.6, "Si49–Ge41": 2.38, "Si49–Ge48": 2.38, "Si49–Si52": 2.42}, "bonded_neighbours_Å": {"Ge41": "Si49 2.38, Si50 2.38, Si34 2.40, Si37 2.40", "Ge48": "Si49 2.38, Si56 2.38, Si33 2.40, Si36 2.40", "Si49": "F73 1.60, Ge48 2.38, Ge41 2.38, Si52 2.42", "Si52": "F76 1.60, Si44 2.35, Si43 2.35, Si49 2.42", "F76": "Si52 1.60"}, "loewdin_charges_e": {"Ge41": -0.17, "Ge48": -0.17, "Si49": 0.74, "Si52": 0.69, "F76": -0.46, "mean of all atoms": 0.04}, "gap_eV": {"r²SCAN+rVV10": 1.43, "HSE06-D3(BJ)": 1.87}, "band_edges_from_the_vacuum_eV": {"r²SCAN+rVV10": {"highest_filled": -6.69, "lowest_empty": -5.26}, "HSE06-D3(BJ)": {"highest_filled": -7.06, "lowest_empty": -5.18}}, "dipole_e_Å": -1.0}, {"state": "the path's start", "is": "a minimum", "energy_eV": 0.0, "lengths_Å": {"Si49–F76": 3.32, "Si52–F76": 1.6, "Si49–Ge41": 2.38, "Si49–Ge48": 2.38, "Si49–Si52": 2.42}}, {"state": "saddle 1", "is": "a saddle", "energy_eV": 2.01, "lengths_Å": {"Si49–F76": 1.77, "Si52–F76": 2.12, "Si49–Ge41": 2.39, "Si49–Ge48": 2.39, "Si49–Si52": 2.4}, "angles_deg": {"Si52–F76–Si49": 76, "Ge41–Si49–F76": 121, "Ge48–Si49–F76": 121, "Si52–Si49–F76": 59}, "imaginary_wavenumber_per_cm": 174, "bonded_neighbours_Å": {"Ge41": "Si50 2.37, Si49 2.39, Si34 2.40, Si37 2.40", "Ge48": "Si56 2.37, Si49 2.39, Si33 2.40, Si36 2.40", "Si49": "F73 1.61, F76 1.77, Ge41 2.39, Ge48 2.39, Si52 2.40", "Si52": "F76 2.12, Si44 2.31, Si43 2.31, Si49 2.40", "F76": "Si49 1.77, Si52 2.12"}, "loewdin_charges_e": {"Ge41": -0.18, "Ge48": -0.18, "Si49": 1.05, "Si52": 0.32, "F76": -0.44, "mean of all atoms": 0.04}, "gap_eV": {"r²SCAN+rVV10": 1.28, "HSE06-D3(BJ)": 1.71}, "dipole_e_Å": -0.93}, {"state": "intermediate 1", "is": "a minimum", "energy_eV": 1.49, "lengths_Å": {"Si49–F76": 1.59, "Si52–F76": 3.14, "Si49–Ge41": 2.37, "Si49–Ge48": 2.37, "Si49–Si52": 3.03}}, {"state": "saddle 2", "is": "a saddle", "energy_eV": 3.9, "lengths_Å": {"Si49–F76": 1.58, "Si52–F76": 3.33, "Si49–Ge41": 2.45, "Si49–Ge48": 3.27, "Si49–Si52": 3.84}, "angles_deg": {"Si52–F76–Si49": 96, "Ge41–Si49–F76": 114, "Ge48–Si49–F76": 101, "Si52–Si49–F76": 60}, "imaginary_wavenumber_per_cm": 207, "bonded_neighbours_Å": {"Ge41": "Si34 2.38, Si50 2.42, Si37 2.43, Si49 2.45", "Ge48": "Si36 2.38, Si56 2.41, Si33 2.44", "Si49": "F76 1.58, F73 1.60, Ge41 2.45", "Si52": "Si43 2.35, Si44 2.38", "F76": "Si49 1.58"}, "loewdin_charges_e": {"Ge41": -0.14, "Ge48": -0.12, "Si49": 1.2, "Si52": 0.11, "F76": -0.44, "mean of all atoms": 0.04}, "moments_muB": {"cell": 0.0, "Si49": -0.4, "Ge48": 0.24, "Si52": 0.11}, "gap_eV": {"r²SCAN+rVV10": 0.35, "HSE06-D3(BJ)": 0.61}, "dipole_e_Å": -0.81}, {"state": "intermediate 2", "is": "a minimum", "energy_eV": 3.84, "lengths_Å": {"Si49–F76": 1.59, "Si52–F76": 3.46, "Si49–Ge41": 2.45, "Si49–Ge48": 3.63, "Si49–Si52": 3.9}}, {"state": "the path's end", "is": "no minimum, but the point to which the atoms were dragged", "energy_eV": 4.37, "lengths_Å": {"Si49–F76": 1.59, "Si52–F76": 5.62, "Si49–Ge41": 4.43, "Si49–Ge48": 4.89, "Si49–Si52": 5.04}}, {"state": "the surface after the step", "is": "a minimum", "bonded_neighbours_Å": {"Ge41": "Si37 2.41, Si34 2.43, Si50 2.50", "Ge48": "Si36 2.41, Si33 2.43, Si56 2.50", "Si52": "Si44 2.37, Si43 2.37"}, "loewdin_charges_e": {"Ge41": -0.07, "Ge48": -0.07, "Si52": 0.12, "mean of all atoms": 0.04}, "gap_eV": {"r²SCAN+rVV10": 0.64, "HSE06-D3(BJ)": 1.0}, "band_edges_from_the_vacuum_eV": {"r²SCAN+rVV10": {"highest_filled": -6.31, "lowest_empty": -5.67}, "HSE06-D3(BJ)": {"highest_filled": -6.59, "lowest_empty": -5.58}}, "dipole_e_Å": -0.8}, {"state": "the leaving gas", "is": "a molecule of SiF₂", "lengths_Å": {"Si49–F76": 1.6}, "bonded_neighbours_Å": {"Si49": "F73 1.60, F76 1.60", "F76": "Si49 1.60"}, "loewdin_charges_e": {"Si49": 1.11, "F76": -0.46, "mean of all atoms": 0.06}, "homo_lumo_gap_eV": {"r²SCAN+rVV10": 4.47, "HSE06-D3(BJ)": 5.39}}]}, "structures": {"about": "Positions in Å of the reacting groups and the atoms that hold them, with the vacuum along +z. The minima and saddles are r²SCAN+rVV10's. The slab is periodic in its plane, so two bonded atoms may be printed a cell apart.", "the path's start": "Si33 -0.01 5.45 12.45; Si34 2.70 8.17 12.45; Si36 2.73 2.71 12.26; Si37 5.44 5.43 12.26; Ge41 4.13 6.76 13.77; Si43 4.02 1.41 13.73; Si44 6.75 4.13 13.73; Ge48 1.40 4.03 13.77; Si49 3.24 4.91 14.99; Si50 5.98 7.67 14.96; Si52 4.95 3.20 14.94; Si56 0.49 2.17 14.96; F73 2.87 5.28 16.50; F76 5.36 2.79 16.44", "saddle 1": "Si33 -0.02 5.44 12.45; Si34 2.71 8.18 12.45; Si36 2.71 2.70 12.28; Si37 5.45 5.45 12.28; Ge41 4.13 6.77 13.78; Si43 4.00 1.33 13.73; Si44 6.82 4.15 13.73; Ge48 1.38 4.02 13.78; Si49 3.11 5.04 15.08; Si50 5.97 7.69 14.97; Si52 4.74 3.42 14.40; Si56 0.46 2.18 14.97; F73 2.31 5.84 16.23; F76 4.03 4.13 16.27", "saddle 2": "Si33 0.04 5.45 12.49; Si34 2.67 8.23 12.40; Si36 2.76 2.68 12.25; Si37 5.36 5.38 12.31; Ge41 4.04 6.82 13.75; Si43 4.09 1.38 13.72; Si44 6.65 4.06 13.79; Ge48 1.62 4.10 13.78; Si49 2.66 6.49 15.75; Si50 5.97 7.70 14.93; Si52 4.67 3.33 14.89; Si56 0.61 2.26 14.95; F73 1.10 6.14 15.85; F76 3.36 5.65 16.89", "the surface after the step": "Si33 0.00 5.49 12.45; Si34 2.66 8.15 12.45; Si36 2.77 2.77 12.28; Si37 5.39 5.38 12.28; Ge41 3.85 6.49 13.77; Si43 4.12 1.45 13.73; Si44 6.70 4.03 13.73; Ge48 1.66 4.31 13.77; Si50 5.80 7.50 14.95; Si52 4.80 3.35 14.97; Si56 0.65 2.35 14.95"}, "run_times": ["r²SCAN+rVV10 relaxation, with the learned potential PET-MAD choosing the steps, 6 runs (77 to 80 atoms): 33 to 100 s each on 16 vCPUs (AMD EPYC, Intel Xeon).", "r²SCAN+rVV10 single point, with a search for lower electronic states, 13 runs (77 to 80 atoms): 80 to 653 s each on 16 vCPUs (AMD EPYC, Intel Xeon).", "search for the step's paths with the learned potential PET-MAD and D3(BJ) (80 atoms): 1,396 s on 16 vCPUs (Intel Xeon).", "starts for a second search with the learned potential PET-MAD and D3(BJ) (80 atoms): 432 s on 8 vCPUs (AMD EPYC).", "searches for saddles and their ends with a learned potential, and not DFT (80 atoms): 81 s on one shared H100.", "r²SCAN+rVV10 search for saddles and their ends in the DFT code, with the learned potential PET-MAD choosing the steps (80 atoms): 6,499 s on 16 vCPUs (AMD EPYC).", "search for the lowest product with the learned potential PET-MAD and D3(BJ) (80 atoms): 112 s on 16 vCPUs (AMD EPYC).", "first guesses at the step's saddles with the learned potential PET-MAD and D3(BJ) (80 atoms): 234 s on 16 vCPUs (AMD EPYC).", "relaxations with a learned potential, and not DFT (77 atoms): 8 s on one shared H100.", "checks of the proposed structures with the learned potential PET-MAD and D3(BJ) (80 atoms): 14 s on 8 vCPUs (Intel Xeon).", "r²SCAN+rVV10 relaxation of a molecule in the DFT code, with the learned potential PET-MAD choosing the steps (3 atoms): 15 s on 8 vCPUs (AMD EPYC).", "r²SCAN+rVV10 single point of a molecule in the DFT code, with a search for lower electronic states (3 atoms): 30 s on 8 vCPUs (AMD EPYC).", "rev-vdW-DF2 single point of a molecule in the DFT code, with a search for lower electronic states (3 atoms): 20 s on 8 vCPUs (AMD EPYC).", "RPBE single point of a molecule in the DFT code, with a search for lower electronic states (3 atoms): 13 s on 8 vCPUs (AMD EPYC).", "HSE06-D3(BJ) single point of a molecule in the DFT code, with a search for lower electronic states (3 atoms): 20 s on 8 vCPUs (Intel Xeon).", "rev-vdW-DF2 single point, with a search for lower electronic states (80 atoms): 44 s on 16 vCPUs (AMD EPYC).", "RPBE single point, with a search for lower electronic states (80 atoms): 40 s on 16 vCPUs (AMD EPYC).", "HSE06-D3(BJ) single point, with a search for lower electronic states (80 atoms): 14 s on one H200.", "rev-vdW-DF2 single points on 3 structures in the DFT code, with a search for lower electronic states (80 atoms): 224 s on 16 vCPUs (AMD EPYC).", "RPBE single points on 3 structures in the DFT code, with a search for lower electronic states (80 atoms): 236 s on 16 vCPUs (AMD EPYC).", "HSE06-D3(BJ) single points on 3 structures in the DFT code, with a search for lower electronic states (80 atoms): 42 s on one H200.", "r²SCAN+rVV10 force constants by finite differences in the DFT code, 4 runs (77 to 80 atoms): 413 to 2,407 s each on 16 vCPUs (AMD EPYC, Intel Xeon).", "r²SCAN+rVV10 force constants by finite differences in the DFT code (3 atoms): 67 s on 8 vCPUs (AMD EPYC)."]}